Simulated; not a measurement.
{"formula": "TiOF", "space_group": "P2/m", "property": "orbital make-up of the electronic states", "method": {"name": "r²SCAN+U (U = 1.4 eV on Ti), with Löwdin's projections of the states", "program": "our DFT code", "known_error": "In our tests on eleven compounds of Cr to Ni, VASP's U, which acts on other orbitals than our DFT code's, gave the d states 1 to 9 points more of the valence edge, in one made the lowest empty state another band's, and moved the d states' centre up by up to 0.4 eV and the anion's p down by up to 0.6 in the five where those were compared, while another choice of orbitals often changes a share by 10 to 60% of itself."}, "notes": ["Our DFT code projects the states on free atoms' orbitals, made orthogonal by Löwdin's method, and our own script averages over energy, so counts and shares are approximate.", "A shell's centre is the mean energy of the middle 80% of its filled states, over all its element's atoms, and its marks are the means around their 10% and 90% points. Its count includes its share of the bonds, so a formally empty shell has one too.", "What a shell has below the lowest energy that is counted, as in the 2s bands of N, O and F, is left out, so its count can be short.", "Energies are from the valence-band top, and states are counted down to −12 eV. A shell may have gaps between its marks, so its centre is a mean and needn't be a level. Weight in a distant band can pull a mark far out, and the centre too.", "The U lowers the filled states of the shell that it acts on and raises the empty ones, so these figures depend on its size.", "The shares of the highest filled and the lowest empty state are means over any states that are degenerate with them. Those within 0.3 eV can differ, since a flatter band nearby can outweigh that state.", "The rest of the states lies in shells that aren't named, such as most elements' outer s, or in no orbital, as between the atoms. Most metals' empty p shells aren't projected on, so their neighbours' counts and shares take in part of that weight.", "The remaining notes are on the crystal's structure and ground state.", "r²SCAN+U can choose the wrong magnetic order, or give one to a crystal that really has none.", "A U can give moments to a compound with one d electron that really has none, as it does the metal SrVO₃, and VO₂, whose ions really pair.", "With a U, an order of the d orbitals can distort a crystal far more than it really does."], "caution": "The crystal's structure or ground state is in some doubt; see the notes after the results.", "structure": {"cell": {"a": 2.859, "b": 2.957, "c": 3.948, "beta": 91.86}, "sites": [["Ti", "1a", 0, 0, 0], ["O", "1e", 0.5, 0.5, 0], ["F", "1c", 0, 0, 0.5]], "relaxed_in": "r²SCAN+U (U = 1.4 eV on Ti)", "starting_structure": "a calculated one from the Materials Project"}, "values": {"filled_shells": {"Ti 3d": {"electrons_per_atom": 2.1, "centre_eV": -3.94, "lower_mark_eV": -7.5, "upper_mark_eV": -0.2}, "O 2p": {"electrons_per_atom": 5.0, "centre_eV": -5.23, "lower_mark_eV": -7.0, "upper_mark_eV": -3.8}, "F 2p": {"electrons_per_atom": 5.6, "centre_eV": -6.72, "lower_mark_eV": -8.1, "upper_mark_eV": -5.1}}, "shares_within_0.3_eV_of_the_valence_band_top_percent": {"Ti 3d": 87, "O 2p": 9, "F 2p": 3, "the rest": 1}, "shares_within_0.3_eV_of_the_conduction_band_bottom_percent": {"Ti 3d": 97, "O 2p": 2, "F 2p": 1, "the rest": 1}, "shares_of_the_highest_filled_state_percent": {"Ti 3d": 89, "F 2p": 6, "O 2p": 4, "the rest": 1}, "shares_of_the_lowest_empty_state_percent": {"Ti 3d": 99}}, "ground_state": {"method": "r²SCAN+U", "program": "our DFT code", "energy_above_hull_meV_per_atom": 65, "magnetic_order": "antiferromagnetic"}, "notes_on_the_results": {"notes": ["The remaining notes are on the crystal's structure and ground state.", "The crystal's relaxation began in space group P4/mmm with 3 atoms in the primitive cell, and didn't keep that symmetry.", "The crystal lies 65 meV per atom above another structure of this formula, one from our own calculations in space group Pmn2_1.", "The electrons with a U may settle in several states, and this is the lowest that a search found in this cell."]}, "run_times": {"this_property": ["Our DFT code, r²SCAN+U single point with density of states (6 atoms, 420 k-points, 2,736-point k-mesh for the density of states, spin-polarised): 15 s on 16 vCPUs (Intel Xeon)."]}}